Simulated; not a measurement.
{"formula": "Cs4Y2O4(O2)", "space_group": "C2/m", "property": "electric field gradients and quadrupole couplings", "method": {"name": "r²SCAN", "program": "dft", "known_error": "In our tests on 74 crystals, 83 quadrupole couplings of various elements lay typically 10% from the measured ones, and within 25% four times in five, though small ones can be far off."}, "notes": ["The gradients are for atoms at rest. Vzz is the tensor's principal value of largest size. A coupling is the size of eQVzz/h, for the isotope's tabulated quadrupole moment Q (Stone, IAEA, INDC(NDS)-0833, 2021). A site's number counts its element's sites in the structure's order.", "The remaining notes are on the crystal's structure and ground state.", "The gap in r²SCAN is typically 20 to 30% too narrow, by our tests."], "caution": "Some of these results are doubtful; see the notes after them.", "values": {"sites": {"Cs1": {"Vzz_1e21_V_per_m2": -20.8, "asymmetry": 0.93, "isotope": "133Cs", "quadrupole_coupling_size_MHz": 1.73, "highest_NQR_line_MHz": 0.336}, "Cs2": {"Vzz_1e21_V_per_m2": 20.7, "asymmetry": 0.03, "isotope": "133Cs", "quadrupole_coupling_size_MHz": 1.72, "highest_NQR_line_MHz": 0.368}, "Cs3": {"Vzz_1e21_V_per_m2": -16.5, "asymmetry": 0.66, "isotope": "133Cs", "quadrupole_coupling_size_MHz": 1.37, "highest_NQR_line_MHz": 0.28}, "Y": {"Vzz_1e21_V_per_m2": -6.86, "asymmetry": 0.53}, "O1": {"Vzz_1e21_V_per_m2": 29.8, "asymmetry": 0.2, "Vzz_axis": "towards a neighbouring O", "isotope": "17O", "quadrupole_coupling_size_MHz": 18.4, "highest_NQR_line_MHz": 5.48}, "O2": {"Vzz_1e21_V_per_m2": 1.01, "asymmetry": 0.49, "Vzz_axis": "at 63° to its shortest bond (to Y)", "isotope": "17O", "quadrupole_coupling_size_MHz": 0.623, "highest_NQR_line_MHz": 0.179}}}, "structure": {"cell": {"a": 6.345, "b": 12.085, "c": 6.978, "beta": 105.41}, "sites": [["Cs", "2a", 0, 0, 0], ["Cs", "2d", 0, 0.5, 0.5], ["Cs", "4g", 0, 0.3387, 0], ["Y", "4h", 0, 0.1923, 0.5], ["O", "4i", 0.0619, 0, 0.6079], ["O", "8j", 0.2429, 0.2061, 0.3072]], "relaxed_in": "r²SCAN", "starting_structure": "a calculated one from the Alexandria database"}, "ground_state": {"method": "r²SCAN", "program": "dft", "energy_above_hull_meV_per_atom": 72, "magnetic_order": "none"}, "notes_on_the_results": {"notes": ["By Löwdin's projections, O1's p orbital along the axis of Vzz holds 1.04 electrons, and the two across it 1.81 each on average; O2's p orbital along the axis of Vzz holds 1.65 electrons, and the two across it 1.66 each on average. These counts move charge from anions to cations, so they compare only between sites with like neighbours, and to about 0.03 electron. In our tests such counts followed large changes of a gradient, but not always those of about 10%.", "Where the asymmetry is near 1, Vzz's sign and axis say little."]}, "run_times": {"this_property": ["r²SCAN single point with electric field gradients (12 atoms, 160 k-points): 10 s on 4 vCPUs (AMD EPYC).", "r²SCAN single point (12 atoms, 160 k-points): 11 s on 4 vCPUs (AMD EPYC).", "Together these used 84 vCPU-seconds."]}}